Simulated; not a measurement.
{"material": "amorphous Hf₅₀Al₃₉Si₁₁ oxynitride with 13% N", "nominal_atomic_percent": {"Al": 14.47, "Hf": 18.55, "N": 8.18, "O": 54.72, "Si": 4.08}, "how_its_cells_were_made": "The learned potential PET-MAD-S 1.6 cooled 6 melts of about 97 atoms (starting temperature 3900 to 4400 K) at 87 to 97 K/ps, with its pressure corrected to DFT's, to 45% of their starting temperature, and then to 300 K in a few ps. VASP, in r²SCAN+rVV10 without spin, then relaxed each glass's atoms and volume at 0 K. Springs kept the hot anions from pairing. So fast a quench leaves more disorder than a real glass has, and the composition may really crystallise or unmix.", "cell": "Number 5 of 6. One cell's values scatter about the glass's.", "atoms_in_the_cell": {"Al": 14, "Hf": 18, "N": 8, "O": 53, "Si": 4}, "structure": {"method": "A learned potential's quench, last relaxed in r²SCAN+rVV10 by our DFT code.", "cubic_cell_side_angstrom": 10.564, "positions_angstrom": {"Al": [[1.52, 3.26, 6.91], [4.82, 9.17, 2.37], [1.11, 10.4, 3.99], [2.75, 0.96, 6.32], [6.47, 5.44, 7.19], [1.14, 5.87, 5.72], [8.44, 10.04, 4.75], [6.82, 0.86, 2.15], [2.96, 8.78, 6.27], [3.93, 4.0, 2.4], [9.53, 10.34, 1.79], [9.24, 2.55, 1.34], [4.11, 1.39, 3.68], [3.04, 0.66, 1.42]], "Hf": [[10.19, 2.58, 4.52], [8.87, 7.07, 6.71], [9.92, 2.17, 9.05], [4.51, 4.75, 10.22], [3.49, 6.12, 7.62], [5.78, 9.71, 7.29], [6.91, 4.37, 2.83], [0.87, 7.16, 8.91], [6.16, 7.42, 5.01], [3.27, 9.33, 9.39], [6.26, 2.11, 9.63], [6.9, 9.07, 10.22], [4.31, 3.95, 5.44], [7.79, 7.33, 2.07], [0.48, 7.81, 1.38], [1.15, 4.59, 0.08], [8.37, 5.3, 10.07], [7.02, 2.02, 6.59]], "N": [[2.47, 5.47, 9.29], [4.29, 2.83, 9.71], [4.05, 1.89, 5.41], [5.22, 8.91, 9.18], [2.53, 4.68, 6.4], [10.5, 6.28, 10.54], [2.57, 7.92, 7.86], [9.61, 3.67, 10.51]], "O": [[7.99, 2.25, 8.37], [5.96, 3.75, 6.69], [10.27, 0.31, 8.25], [1.98, 7.09, 2.5], [10.52, 3.34, 7.62], [5.28, 4.72, 1.5], [0.25, 6.2, 7.24], [3.52, 10.25, 7.49], [4.33, 7.83, 3.45], [6.52, 6.3, 3.33], [7.48, 5.94, 5.73], [7.05, 0.15, 5.78], [9.7, 8.21, 8.47], [4.7, 8.75, 5.82], [4.97, 5.96, 6.05], [7.74, 8.43, 4.13], [9.48, 0.99, 0.51], [9.11, 8.76, 1.12], [7.47, 7.19, 10.49], [2.76, 4.51, 1.19], [10.42, 2.46, 2.6], [5.27, 3.44, 3.68], [10.09, 0.44, 4.55], [2.37, 7.18, 5.15], [2.75, 0.68, 10.17], [2.58, 0.44, 3.16], [0.6, 4.71, 4.38], [8.45, 2.48, 5.39], [1.32, 2.12, 5.56], [8.2, 0.12, 2.92], [3.77, 2.2, 2.06], [5.74, 1.11, 7.98], [8.77, 4.44, 3.77], [0.47, 9.65, 2.49], [7.5, 2.53, 1.97], [5.36, 0.26, 3.03], [7.78, 9.92, 8.54], [2.0, 10.03, 5.49], [8.03, 5.72, 8.11], [1.4, 2.69, 9.9], [3.73, 9.62, 1.11], [6.53, 0.58, 0.4], [9.78, 6.65, 2.63], [7.91, 5.36, 1.46], [10.04, 6.72, 5.06], [2.48, 2.02, 7.78], [5.22, 5.73, 8.56], [9.2, 9.22, 6.3], [6.91, 8.02, 6.86], [1.56, 8.53, 10.35], [6.32, 8.72, 1.64], [3.49, 5.22, 3.73], [6.64, 4.06, 9.93]], "Si": [[9.28, 9.68, 7.89], [9.86, 5.62, 3.88], [2.82, 2.11, 9.37], [3.05, 6.82, 3.65]]}}, "density": {"method": "The volume that VASP's r²SCAN+rVV10 gave after the learned potential's quench.", "known_error": "It was 4% from the measured density (root mean square) in 45 oxide glasses and dense films.", "g_per_cm3": 6.57}, "thermal_conductivity": {"method": "Calculated by the harmonic theory of Allen and Feldman, in r²SCAN+rVV10 without spin, by our plane-wave PAW DFT code. That relaxed the cell's atoms again at its volume, to 0.003 eV/Å, and found its force constants by perturbation theory, at 500 eV and Γ. They were interpolated to 4×4×4 wavevectors, with the long-ranged forces of the Born charges. A mode's diffusivity sums its couplings to the others by the heat flux, and we gave that sum's delta function a Gaussian's standard deviation of 1.4 meV, which is four spacings of the lower half of the modes. The modes have Bose–Einstein statistics, and the structure is frozen at every temperature. Anharmonicity, the long free paths of sound waves, any electrons' heat and a film's interfaces are left out.", "known_error": "It usually reads low, and it failed its check on films. For about 55 bulk oxide glasses at room temperature, it gave a median 0.8 of the measured value, and 0.65 to 1.1 for eight in ten. About a quarter of those were measured as diffusivities, which we multiplied by our own heat capacities. For 19 oxide and nitride films the median was 0.8 too, but that range was 0.5 to 1.6, and it predicted the changes between one laboratory's films no better than assuming none. In–Zn and In–Ga–Zn oxides read 0.45 to 0.75, and no oxide of Hf or Zr could be checked. Other temperatures are nearly unchecked, and the cold values can be much lower still, as Si₃N₄'s was at 100 K.", "at_300_k_w_per_m_k": 0.762, "along_x_y_and_z_at_300_k_w_per_m_k": [0.749, 0.769, 0.767], "by_temperature_w_per_m_k": {"100 K": 0.338, "150 K": 0.486, "200 K": 0.604, "250 K": 0.695, "300 K": 0.762, "400 K": 0.85, "500 K": 0.902, "600 K": 0.934}}, "dielectric_response": {"method": "Perturbation theory in r²SCAN+rVV10 by our DFT code, on a shifted 2×2×2 mesh, with the ions' part from the harmonic modes at Γ. One soft mode can dominate that part in a cell.", "known_error": "These weren't themselves checked against measurements. In 356 oxide cells both constants were a median 2% above those of a method in VASP, whose static constant erred by about 25% against measured oxides. That one was 1.6 to 1.8 times too high for five of nine films with much La or Zr, and only 0.4 to 0.6 of the four highest measured constants, those of Nb₂O₅, SrTa₂O₆, LaLuO₃ and a bismuth borate.", "electronic_dielectric_constant": 3.83, "static_dielectric_constant": 13.2, "mean_born_charges_e": {"Al": 2.92, "Hf": 4.65, "N": -2.73, "O": -2.2, "Si": 3.5}}, "run_times": ["r²SCAN+rVV10 relaxation, perturbation theory with a field and Allen–Feldman sums in our DFT code (97 atoms): 614 s on 16 vCPUs (AMD EPYC)."]}